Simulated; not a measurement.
{"formula": "NaScO2", "space_group": "R-3m", "property": "lattice thermal conductivity", "of": {"temperature_K": 600}, "method": {"name": "the phonons' Boltzmann equation with three-phonon, four-phonon and isotope scattering, and wave-like tunnelling between branches, on forces from r²SCAN", "program": "The DFT code, phono3py 4.13 and FourPhonon 1.3, with our own scripts for the force constants", "known_error": "In our test of r²SCAN near 300 K on 44 crystals that are bonded in three dimensions, it lay typically 13% above single crystals' measured values and 50% above polycrystals', and one in ten was off by a factor of 2."}, "notes": ["The conductivity is a mean over directions, for the perfect lattice as it is at 0 K, whether or not that survives to this temperature.", "The force constants were fitted to the forces in 108 randomly displaced supercells, with Born charges found by perturbation theory with r²SCAN.", "The strongest bonds set the cubic forces' share, which says little of a loosely held atom.", "The carriers' medians are weighted by the heat that each mode carries, and that of the free path needn't be the product of the other two. These medians follow whichever modes still carry the heat, so more scattering can raise them.", "The carriers' speed along a direction is only its part that way, and the figures that name no direction are of the mean.", "Branches are counted from the lowest at each wavevector.", "The phonons' mesh has 3,969 wavevectors, and a listed mode's share of the heat is that of all its equivalent wavevectors together. The modes nearest Γ also stand for the longer waves that the mesh misses, so their shares, and those of the lowest frequencies, depend on the mesh. The four-phonon rates are sampled at random, so the lifetime and share of a mode that is scattered mostly that way can be far off.", "Tunnelling between branches is in the conductivity, and is left out of the shares of the heat and of the medians.", "The grains' walls are taken to scatter every phonon. The values by axis within one grain have the bulk crystal's tunnelling.", "Wavevectors q are in the reciprocal axes of the conventional cell.", "The remaining notes are on the crystal's structure and ground state.", "The gap in r²SCAN is typically 20 to 30% too narrow, by our tests."], "caution": "The crystal's structure or ground state is in some doubt; see the notes after the results.", "values": {"conductivity_W_per_m_K": 5.8, "conductivity_by_axis_W_per_m_K": {"a": 7.0, "b": 7.0, "c": 3.3}, "isotopically_pure_conductivity_W_per_m_K": 5.8, "conductivity_in_100_nm_grains_W_per_m_K": 4.9, "conductivity_by_axis_within_one_100_nm_grain_W_per_m_K": {"a": 6.1, "b": 6.1, "c": 2.7}, "frequency_below_which_heat_is_carried_in_100_nm_grains_cm-1": {"50%": 163, "90%": 381}, "percent_of_heat_by_the_lowest_three_branches_in_100_nm_grains": 61, "lattice_thermal_diffusivity_mm2_per_s": 1.7, "isochoric_heat_capacity_MJ_per_m3_K": 3.35, "heat_carriers": {"median_free_path_nm": 6.1, "median_speed_km_per_s": 4.3, "median_lifetime_ps": 1.4, "percent_of_heat_capacity_that_carries_half_the_heat": 2.7}, "heat_carriers_along_the_best_direction": {"median_speed_km_per_s": 3.3, "median_lifetime_ps": 1.1, "percent_of_heat_capacity_that_carries_half_the_heat": 2.1}, "heat_carriers_along_the_worst_direction": {"median_speed_km_per_s": 3.3, "median_lifetime_ps": 2.8, "percent_of_heat_capacity_that_carries_half_the_heat": 0.38}, "frequency_below_which_heat_is_carried_cm-1": {"50%": 141, "90%": 347}, "percent_of_heat_by_frequency_cm-1": {"0 to 50": 12, "50 to 100": 21, "100 to 150": 20, "150 to 200": 13, "200 to 250": 11, "250 to 300": 7, "300 to 350": 5, "350 to 400": 2, "400 to 450": 3, "over 450": 4}, "percent_of_heat_by_branch": {"1": 16, "2": 29, "3": 21, "4": 7, "5": 11, "6": 5, "7 to 12": 11}, "modes_that_carry_the_most_heat": [{"branch": 3, "at": "q = (1/21, 0, 0)", "equivalent_wavevectors": 6, "frequency_cm-1": 52, "speed_km_per_s": 8.8, "lifetime_ps": 13, "percent_of_heat": 4.0}, {"branch": 2, "at": "q = (1/21, 0, 0)", "equivalent_wavevectors": 6, "frequency_cm-1": 32, "speed_km_per_s": 5.4, "lifetime_ps": 26, "percent_of_heat": 3.2}, {"branch": 2, "at": "q = (1/21, 0, 1/3)", "equivalent_wavevectors": 6, "frequency_cm-1": 46, "speed_km_per_s": 5.0, "lifetime_ps": 21, "percent_of_heat": 2.2}, {"branch": 2, "at": "q = (0, 1/21, 1/3)", "equivalent_wavevectors": 6, "frequency_cm-1": 46, "speed_km_per_s": 5.0, "lifetime_ps": 17, "percent_of_heat": 1.9}, {"branch": 1, "at": "q = (1/21, 0, 1/3)", "equivalent_wavevectors": 6, "frequency_cm-1": 44, "speed_km_per_s": 4.9, "lifetime_ps": 15, "percent_of_heat": 1.5}, {"branch": 3, "at": "q = (0, 1/21, 1/3)", "equivalent_wavevectors": 6, "frequency_cm-1": 66, "speed_km_per_s": 7.6, "lifetime_ps": 5.5, "percent_of_heat": 1.3}, {"branch": 3, "at": "q = (0, 0, 1/3)", "equivalent_wavevectors": 2, "frequency_cm-1": 49, "speed_km_per_s": 7.1, "lifetime_ps": 14, "percent_of_heat": 1.3}, {"branch": 3, "at": "q = (1/21, 1/21, 0)", "equivalent_wavevectors": 6, "frequency_cm-1": 88, "speed_km_per_s": 8.4, "lifetime_ps": 4.9, "percent_of_heat": 1.1}], "heat_capacity_weighted_anharmonic_linewidth_percent_of_frequency": 4.0, "cubic_forces_at_classical_thermal_displacements_percent_of_harmonic": 22, "four_phonon_percent_of_heat_carrying_phonons_scattering": 16, "tunnelling_percent_of_conductivity": 7}, "structure": {"cell": {"a": 3.156, "c": 16.187}, "sites": [["Na", "3a", 0, 0, 0], ["Sc", "3b", 0, 0, 0.5], ["O", "6c", 0, 0, 0.2349]], "relaxed_in": "r²SCAN", "starting_structure": "a measured one from the Crystallography Open Database"}, "ground_state": {"method": "r²SCAN", "program": "dft", "energy_above_hull_meV_per_atom": 0, "magnetic_order": "none"}, "notes_on_the_results": {"notes": ["The conductivity would be 21% higher without four-phonon scattering, and 2% lower in the relaxation-time approximation.", "Our own correction for the longest sound waves, which phono3py's mesh samples poorly, gives 7% of the conductivity.", "Tunnelling isn't calculated again for the mean values without four-phonon scattering, with one isotope of each element and in grains, but is held at 0.39 W/(m K).", "By the fitted force constants, the lowest optical mode at Γ is 172 cm⁻¹, moving the atoms mostly perpendicular to c, with 74% of its kinetic energy on Na and 24% on Sc; and the lowest mode of the waves that double the cell, at q = (0, 0, 3/2), is 89 cm⁻¹, moving the atoms mostly perpendicular to c, with 67% of its kinetic energy on Sc and 33% on O.", "A separate calculation of its harmonic spectrum, by frozen waves, found no imaginary mode at its own wavevectors.", "The remaining notes are on the crystal's structure and ground state.", "Learned potentials relaxed some other structures of this formula and put them higher, and DFT didn't calculate them, so one may still be lower."]}, "run_times": {"this_property": ["Drawing of randomly displaced supercells: 1 s on 4 vCPUs (AMD EPYC).", "r²SCAN single point, 112 runs: from 5 s (16 atoms, 2×2×2 k-mesh) to 27 s (32 atoms, 18 k-points) on 4 vCPUs (AMD EPYC), summing to 21 min.", "r²SCAN DFPT permittivity and Born charges with their ground state (4 atoms, 196 k-points, further k-points of its own for the field's response): 9 s on 4 vCPUs (AMD EPYC).", "phono3py and FourPhonon, phonon Boltzmann transport with three-phonon scattering and randomly sampled four-phonon processes, after a fit of force constants to given forces (4 atoms, 3,969 three-phonon q-points): 4.7 min on 16 vCPUs (AMD EPYC).", "Together these used 2.7 vCPU-hours."]}}